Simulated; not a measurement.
{"formula": "Ra2GdNpO6", "space_group": "Fm-3m", "property": "relaxed structure and formation energy", "method": {"name": "r²SCAN+U (U = 1 eV on Np)", "program": "dft", "known_error": "On 18 oxides and halides of Np and Pu in our tests, each left out of the fit of its elements' energies, it missed measured formation enthalpies by 0.04 eV per atom on average, but, partly against estimated enthalpies, it put some halides 0.05 to 0.27 too low."}, "notes": ["DFT took every step of the relaxation. No distortion of lower symmetry was looked for, except any that an order of spins or orbitals brings, so the crystal may be unstable against one.", "The values with spin–orbit coupling rest on a further run, with no atom moved and the spins started along c. All the others leave it out.", "The hull is built from a list of measured and predicted phases of these elements, in the same method. Most of those were relaxed by a learned potential and then loosely by DFT, which in a few left the potential's cell as it was.", "The energies of the metals with a U, and of O₂, F₂ and Cl₂, each have a shift that is fitted to measured formation enthalpies.", "The formation energy is relative to bcc Ra, ferromagnetic hcp Gd, Np's fitted energy and O₂'s fitted energy.", "Our list of phases has no other structure of this formula, so none was compared.", "Nearly all the compounds of Ra from which the hull is built are copies of like elements' compounds, so a missing competing phase is likelier than usual.", "The moments on neptunium are the spins alone, without the orbital moment, which opposes the spin and is usually as large or larger. The real moments on neptunium, and their order, may be quite different, or they may vanish.", "Radium and neptunium have no stable isotopes, so this crystal is radioactive.", "The formation energy isn't corrected for spin–orbit coupling.", "In our tests on NpO₂ and PuO₂, the gap in r²SCAN+U was 0.9 to 1.4 eV too narrow (against the measured gaps in McCleskey et al., J. Appl. Phys. 113, 013515, 2013).", "With spin–orbit coupling a gap in r²SCAN+U is usually too narrow, so it needn't be nearer the real one than the gap without.", "r²SCAN+U can choose the wrong magnetic order, or give one to a crystal that really has none."], "caution": "Some of these results are doubtful; see the notes after them.", "structure": {"cell": {"a": 8.851}, "sites": [["Ra", "8c", 0.25, 0.25, 0.25], ["Gd", "4a", 0, 0, 0], ["Np", "4b", 0.5, 0.5, 0.5], ["O", "24e", 0.2576, 0, 0]], "relaxed_in": "r²SCAN+U (U = 1 eV on Np)", "before_relaxation": {"source": "a guess, made by putting other elements into another crystal's structure, with its cell estimated from like compounds, by learned potentials and a fit to DFT's volumes", "space_group": "Fm-3m", "cell": {"a": 8.854}, "sites": [["Ra", "8c", 0.25, 0.25, 0.25], ["Gd", "4a", 0, 0, 0], ["Np", "4b", 0.5, 0.5, 0.5], ["O", "24e", 0.2578, 0, 0]]}}, "values": {"formation_energy_eV_per_atom": -3.374, "energy_above_hull_meV_per_atom": 0, "band_gap_eV": 1.59, "gap_is_direct": true, "least_direct_gap_eV": 1.59, "density_g_per_cm3": 9.03, "volume_Å3_per_atom": 17.33, "magnetic_order": "ferromagnetic", "kind_of_order_is_decided_in_this_method": false, "net_moment_μB_per_formula_unit": 9.0, "band_gap_with_spin_orbit_eV": 1.37, "dimensions_of_bonding": 3, "is_polar": false, "nearest_neighbours_Å": {"Np–O": 2.15, "Gd–O": 2.28, "Ra–O": 3.13}, "neighbours": {"Ra": "12 O at 3.13 Å [RaO₁₂ cuboctahedron]", "Gd": "6 O at 2.28 Å [GdO₆ octahedron]", "Np": "6 O at 2.15 Å [NpO₆ octahedron]", "O": "1 Np at 2.15 Å, 1 Gd at 2.28 Å and 4 Ra at 3.13 Å"}, "shortest_distances_of_other_pairs_Å": {"Ra–Gd": 3.83, "Ra–Np": 3.83}, "lowest_mixture_of_other_formulas": [{"formula": "Ra3NpO6", "space_group": "C2/m", "share_of_atoms": 0.5, "formation_energy_eV_per_atom": -3.067, "structure_is_by_analogy": true}, {"formula": "Gd2O3", "space_group": "Ia-3", "share_of_atoms": 0.25, "formation_energy_eV_per_atom": -3.81, "structure_is_from": "the Materials Project"}, {"formula": "RaNpO3", "space_group": "Pnma", "share_of_atoms": 0.25, "formation_energy_eV_per_atom": -3.384, "structure_is_by_analogy": true}], "energy_above_that_mixture_meV_per_atom": -42}, "notes_on_the_results": {"notes": ["Another state ties with parallel spins, which are shown by convention.", "Through its 12 O, Ra shares faces with 6 Ra, 4 Gd and 4 Np, and corners with 12 Ra. Through its 6 O, Gd shares faces with 8 Ra, and corners with 6 Np. Through its 6 O, Np shares faces with 8 Ra, and corners with 6 Gd.", "The relaxed crystal is itself among the listed phases, one built by analogy with a form of Ba₂GdUO₆.", "The magnetic order is undecided, since the lowest states are too close to rank with confidence.", "The gap depends on the order: in r²SCAN+U and on the same k-points, another state, with opposed spins and no net moment, has a gap that is 0.21 eV wider.", "An order of the f orbitals strains the crystal by up to 0.3% and shifts atoms by up to 0.01 Å, which is averaged out in the structure that is given.", "Occupations of the f shells' natural orbitals, out of 1 for each spin, with U = 1 eV on Np: Np, majority 1.00, 0.99, 0.29 × 2, 0.19, 0.10 × 2 and minority 0.18 × 3, 0.08 × 2, 0.06, 0.00. These 5f orbitals are found without spin–orbit coupling, which would mix them, so the real states are combinations of them.", "The electrons with a U may settle in several states, and this is the lowest that a search found in this cell. The orbitals with a U have less symmetry than the starting structure, and the atoms were free to follow.", "The band gap is direct, at L. Both edges of the gap belong to the majority spin."]}, "run_times": {"relaxation_and_ground_state": ["r²SCAN+U single point, 14 runs (spin-polarised): from 17 s (10 atoms, 3×3×3 k-mesh, light settings) to 1.8 min (20 atoms, 32 k-points, light settings) on 4 vCPUs (Intel Xeon), summing to 10 min.", "r²SCAN+U single point (20 atoms, 108 k-points, spin-polarised): 49 s on 16 vCPUs (Intel Xeon).", "r²SCAN+U search for the lowest filling of the orbitals, 3 runs (10 atoms, 16 k-points, spin-polarised, light settings): 15 s to 1.7 min each on 4 vCPUs (Intel Xeon), summing to 3.3 min.", "r²SCAN+U relaxation, 3 runs (10 atoms, 4×4×4 k-mesh, spin-polarised): from 64 s (4 steps) to 3.0 min (8 steps) on 4 vCPUs (Intel Xeon), summing to 5.9 min.", "r²SCAN+U relaxation, 2 runs (10 atoms, 6×6×6 k-mesh, spin-polarised): 15 s (2 steps) and 46 s (4 steps) on 16 vCPUs.", "r²SCAN+U single point with band energies (10 atoms, 6×6×6 k-mesh, bands at 61 k-points, spin-polarised): 24 s on 16 vCPUs (Intel Xeon).", "r²SCAN+U single point with band energies, 3 runs (10 atoms, spin-polarised): from 50 s (50 k-points, bands at 12 k-points) to 83 s (6×6×6 k-mesh, bands at 12 k-points) on 4 vCPUs (Intel Xeon), summing to 3.5 min.", "r²SCAN+U+SOC single point with band energies (10 atoms, 50 k-points, bands at 12 k-points): 7.3 min on 4 vCPUs (Intel Xeon).", "r²SCAN+U+SOC single point with band energies (10 atoms, 50 k-points, with a search for the band edges over many further k-points): 4.6 min on 16 vCPUs (Intel Xeon).", "Together these used 3.8 vCPU-hours."]}}